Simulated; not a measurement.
{"formula": "HoAlO3", "space_group": "Pnma", "property": "lattice thermal conductivity", "of": {"temperature_K": 300}, "method": {"name": "the phonons' Boltzmann equation with three-phonon, four-phonon and isotope scattering, and wave-like tunnelling between branches, on forces from r²SCAN", "program": "Our DFT code, phono3py 4.13 and FourPhonon 1.3, with our own scripts for the force constants", "known_error": "In our test of r²SCAN near 300 K on 44 crystals that are bonded in three dimensions, it lay typically 13% above single crystals' measured values and 50% above polycrystals', and one in ten was off by a factor of 2."}, "notes": ["The conductivity is a mean over directions, for the perfect lattice as it is at 0 K, whether or not that survives to this temperature.", "The force constants were fitted to the forces in 70 randomly displaced supercells, with Born charges found by perturbation theory in our DFT code with r²SCAN.", "The strongest bonds set the cubic forces' share, which says little of a loosely held atom.", "The carriers' medians are weighted by the heat that each mode carries, and that of the free path needn't be the product of the other two. These medians follow whichever modes still carry the heat, so more scattering can raise them.", "Branches are counted from the lowest at each wavevector.", "The phonons' mesh has 315 wavevectors, and a listed mode's share of the heat is that of all its equivalent wavevectors together. The modes nearest Γ also stand for the longer waves that the mesh misses, so their shares, and those of the lowest frequencies, depend on the mesh.", "Tunnelling between branches is in the conductivity, and is left out of the shares of the heat and of the medians.", "The crystal is taken as perfectly ordered, and any mixing of its elements on one kind of site, as in a solid solution, would usually lower the conductivity, and greatly if their masses differ widely.", "The 4f levels of Ho, which scatter phonons and hold heat in a real crystal, are left out.", "Wavevectors q are in the reciprocal axes of the conventional cell.", "Our tests of these vibrations against measurement had no crystal with a partly filled 4f shell in the core.", "The remaining notes are on the crystal's structure and ground state.", "Ho is calculated as trivalent, with its 4f electrons held in the core, so their moment and levels are left out. Its PAW file is pslibrary's, regenerated with an added f projector that was set by agreement with VASP.", "The gap in r²SCAN is usually too narrow, but the 4f levels that are left out, above all Pr's and Tb's, can really lie inside a wide gap, and make the real one narrower still."], "caution": "The crystal's structure or ground state is in some doubt; see the notes after the results.", "values": {"conductivity_W_per_m_K": 11, "conductivity_by_axis_W_per_m_K": {"a": 9.9, "b": 13, "c": 12}, "isotopically_pure_conductivity_W_per_m_K": 11, "conductivity_in_100_nm_grains_W_per_m_K": 6.3, "conductivity_by_axis_within_one_100_nm_grain_W_per_m_K": {"a": 5.7, "b": 7.0, "c": 6.3}, "frequency_below_which_heat_is_carried_in_100_nm_grains_cm-1": {"50%": 86, "90%": 419}, "percent_of_heat_by_the_lowest_three_branches_in_100_nm_grains": 62, "lattice_thermal_diffusivity_mm2_per_s": 3.8, "isochoric_heat_capacity_MJ_per_m3_K": 2.98, "heat_carriers": {"median_free_path_nm": 92, "median_speed_km_per_s": 3.3, "median_lifetime_ps": 25, "percent_of_heat_capacity_that_carries_half_the_heat": 0.54}, "frequency_below_which_heat_is_carried_cm-1": {"50%": 73, "90%": 302}, "percent_of_heat_by_frequency_cm-1": {"0 to 50": 27, "50 to 100": 52, "100 to 150": 7, "150 to 200": 1, "200 to 250": 1, "250 to 300": 2, "300 to 350": 3, "350 to 400": 1, "400 to 450": 1, "over 450": 5}, "percent_of_heat_by_branch": {"1": 22, "2": 30, "3": 27, "4": 2, "5": 1, "6": 1, "7 to 60": 17}, "modes_that_carry_the_most_heat": [{"branch": 3, "at": "q = (0, 0, 1/9)", "equivalent_wavevectors": 2, "frequency_cm-1": 50, "speed_km_per_s": 6.5, "lifetime_ps": 80, "percent_of_heat": 6.0}, {"branch": 3, "at": "q = (0, 1/5, 1/9)", "equivalent_wavevectors": 4, "frequency_cm-1": 78, "speed_km_per_s": 5.8, "lifetime_ps": 30, "percent_of_heat": 3.8}, {"branch": 2, "at": "q = (1/7, 0, 0)", "equivalent_wavevectors": 2, "frequency_cm-1": 41, "speed_km_per_s": 4.4, "lifetime_ps": 72, "percent_of_heat": 3.3}, {"branch": 3, "at": "q = (1/7, 1/5, 0)", "equivalent_wavevectors": 4, "frequency_cm-1": 85, "speed_km_per_s": 5.3, "lifetime_ps": 28, "percent_of_heat": 3.1}, {"branch": 3, "at": "q = (0, 1/5, 0)", "equivalent_wavevectors": 2, "frequency_cm-1": 60, "speed_km_per_s": 6.1, "lifetime_ps": 32, "percent_of_heat": 3.0}, {"branch": 3, "at": "q = (1/7, 1/5, 1/9)", "equivalent_wavevectors": 8, "frequency_cm-1": 94, "speed_km_per_s": 4.7, "lifetime_ps": 19, "percent_of_heat": 2.9}, {"branch": 2, "at": "q = (1/7, 0, 1/9)", "equivalent_wavevectors": 4, "frequency_cm-1": 50, "speed_km_per_s": 4.0, "lifetime_ps": 49, "percent_of_heat": 2.9}, {"branch": 3, "at": "q = (1/7, 0, 1/9)", "equivalent_wavevectors": 4, "frequency_cm-1": 73, "speed_km_per_s": 5.7, "lifetime_ps": 22, "percent_of_heat": 2.7}], "heat_capacity_weighted_anharmonic_linewidth_percent_of_frequency": 1.5, "cubic_forces_at_classical_thermal_displacements_percent_of_harmonic": 12, "four_phonon_percent_of_heat_carrying_phonons_scattering": 5, "tunnelling_percent_of_conductivity": 5}, "structure": {"cell": {"a": 5.322, "b": 7.346, "c": 5.146}, "sites": [["Ho", "4c", 0.0567, 0.25, 0.4863], ["Al", "4a", 0, 0, 0], ["O", "4c", 0.4764, 0.25, 0.588], ["O", "8d", 0.2048, 0.5463, 0.7044]], "relaxed_in": "r²SCAN", "starting_structure": "a measured one from the Crystallography Open Database"}, "ground_state": {"method": "r²SCAN", "program": "our DFT code", "energy_above_hull_meV_per_atom": 0, "magnetic_order_without_4f_moments": "none"}, "notes_on_the_results": {"notes": ["The conductivity would be 5% higher without four-phonon scattering, and unchanged in the relaxation-time approximation.", "Our own correction for the longest sound waves, which phono3py's mesh samples poorly, gives 18% of the conductivity.", "The grains' walls are taken to scatter every phonon. The conductivity in grains includes 0.55 W/(m K) of tunnelling, which was calculated again with the walls' scattering added to the modes' widths. The values by axis within one grain include tunnelling.", "Tunnelling isn't calculated again for the mean values without four-phonon scattering and with one isotope of each element, but is held at 0.55 W/(m K).", "By the fitted force constants, the lowest optical mode at Γ is 101 cm⁻¹, moving the atoms mostly along b, with 94% of its kinetic energy on Ho; and the lowest mode of the waves that double the cell, at q = (1/2, 0, 1/2), is 80 cm⁻¹, with 90% of its kinetic energy on Ho. A mode can be low because its atoms are heavy, so these shares needn't show which atom is held most loosely.", "A separate calculation of its harmonic spectrum, by frozen waves, found no imaginary mode at its own wavevectors.", "The remaining notes are on the crystal's structure and ground state.", "Learned potentials relaxed some other structures of this formula and put them higher, and DFT didn't calculate them, so one may still be lower."]}, "run_times": {"this_property": ["Drawing of randomly displaced supercells: 3 s on 4 vCPUs (AMD EPYC).", "Our DFT code, r²SCAN single point, 70 runs: from 6 s (60 atoms, 2×2×2 k-mesh) to 19 s (100 atoms, 2×2×2 k-mesh) on 16 vCPUs, summing to 14 min.", "Our DFT code, r²SCAN single point, 4 runs (60 atoms, 6 k-points): 16 to 21 s each on 4 vCPUs (AMD EPYC), summing to 73 s.", "Our DFT code, r²SCAN DFPT permittivity and Born charges with their ground state (20 atoms, 54 k-points, 96-point k-mesh for the field's response in a reduced basis): 82 s on 16 vCPUs (AMD EPYC).", "phono3py and FourPhonon, phonon Boltzmann transport with three-phonon scattering and randomly sampled four-phonon processes, after a fit of force constants to given forces (20 atoms, 315 three-phonon q-points): 3.9 min on 16 vCPUs (Intel Xeon).", "Together these used 5.3 vCPU-hours."]}}